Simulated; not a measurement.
{"formula": "YCo3B2", "space_group": "P6/mmm", "property": "relaxed structure and ground state", "method": {"name": "r²SCAN", "program": "dft", "in_general": "The crystal is relaxed with density functional theory in a plane-wave PAW code, using r²SCAN, a meta-GGA functional, with spin. DFT starts from a learned potential's guess (PET-MAD or PET-OMat) where that lies near the starting structure, and from the starting structure too where the guess goes far. A few collinear magnetic orders are tried wherever a moment survives, and the relaxation keeps the starting symmetry unless such an order lowers it. All this is at 0 K, for perfectly ordered crystals, without zero-point energy, spin–orbit coupling, a Hubbard U or long-range dispersion forces.", "caveats": ["In our tests r²SCAN made most magnetic metals' net moments too large, a few by over half. A weak moment can be several times too large, and even a large one may not be real.", "r²SCAN puts the magnetic metals Cr, Fe and Co too low in energy beside many of their compounds, so one that has been made can seem unstable, most of all where that element is among its competing phases. In our tests, the formation energies of CoSb, Co₂P, Zr₂Co, HfCo₂, FeGe, FeSi and Cr₃Si lay about 0.1 to 0.2 eV per atom above measured ones, but those of Pt's alloys with Cr or Fe (CrPt₃, FePt, FePt₃ and Fe₃Pt) lay about as far below."]}, "notes": ["r²SCAN puts the magnetic metals Cr, Fe and Co too low in energy beside many of their compounds, so one that has been made can seem unstable, most of all where that element is among its competing phases. In our tests, the formation energies of CoSb, Co₂P, Zr₂Co, HfCo₂, FeGe, FeSi and Cr₃Si lay about 0.1 to 0.2 eV per atom above measured ones, but those of Pt's alloys with Cr or Fe (CrPt₃, FePt, FePt₃ and Fe₃Pt) lay about as far below.", "In our tests r²SCAN made most magnetic metals' net moments too large, a few by over half. A weak moment can be several times too large, and even a large one may not be real."], "structure": {"cell": {"a": 5.032, "c": 2.942}, "sites": [["Y", "1a", 0, 0, 0], ["Co", "3g", 0.5, 0, 0.5], ["B", "2c", "1/3", "2/3", 0]], "relaxed_in": "r²SCAN", "starting_structure": "a measured one from the Crystallography Open Database", "before_relaxation": {"space_group": "P6/mmm", "cell": {"a": 5.051, "c": 3.035}, "sites": [["Y", "1a", 0, 0, 0], ["Co", "3g", 0.5, 0, 0.5], ["B", "2c", "1/3", "2/3", 0]]}}, "values": {"volume_Å3_per_atom": 10.75, "density_g_per_cm3": 7.4, "formation_energy_eV_per_atom": -0.404, "cohesive_energy_eV_per_atom": 5.52, "band_gap_eV": 0.0, "magnetic_order": "antiferromagnetic", "net_spin_moment_μB_per_formula_unit": 0.0, "largest_atomic_spin_moment_μB": 0.62}, "measured": ["Measured at an unlisted temperature: a = 5.051 Å and c = 3.035 Å (Ido et al., Journal of Applied Physics, 1994; COD 1510628). The relaxed volume is 3.8% smaller."], "notes_on_the_results": {"notes": ["Relaxed YCo₃B₂: space group P6/mmm, 6 atoms in the primitive cell, 10.75 Å³ per atom, 7.40 g/cm³", "Neighbours: Y has 6 B at 2.91 Å, 12 Co at 2.91 Å and 2 Y at 2.94 Å. Co has 4 B at 2.07 Å, 4 Co at 2.52 Å and 4 Y at 2.91 Å. B has 6 Co at 2.07 Å and 3 Y at 2.91 Å [BCo₆Y₃ tricapped trigonal prism].", "Formation energy: −0.404 eV per atom, from hcp Y (space group P6_3/mmc, ferromagnetic in r²SCAN, unlike the real metal; the moments lower it by about 40 meV per atom), ferromagnetic fcc Co (space group Fm-3m, lower in r²SCAN than its usual form) and α-rhombohedral B (space group R-3m).", "Magnetism: antiferromagnetic, with no net moment. Spins are opposed in 2/3 of the Co–Co pairs at 2.52 Å and in none at 2.94 Å. The spins form (110) layers 1.3 Å apart, two up and two down. The moments within atomic spheres, whose radii are about 0.4 of each atom's shortest bond and so grow with it, are Co ±0.62 and ±0.58 μB.", "This is the lowest state found from nine collinear starts. On the structure relaxed from parallel spins, rougher runs with fewer k-points give the states these energies in meV per Co, by the share of Co–Co pairs that are opposed: this order (2/3 at 2.51 Å and 1/3 at 4.35 Å), −15.7; 2/3 at 2.51 Å and 2/3 at 4.35 Å, −9.6; 1/3 at 2.51 Å and 2/3 at 4.35 Å, −7.3; parallel (0.4 μB on Co), 0. With each relaxed and with the full k-points, this state lies 16.4 meV per Co below parallel spins. The list leaves out the state without moments, which lies at +19.7.", "Band gap (r²SCAN): none, so it is a metal. The density of states at the Fermi level, averaged over about 0.1 eV, is 0.32 per eV per atom."]}, "run_times": {"this_calculation": ["r²SCAN single point, 9 runs: from 4 s (6 atoms, 588 k-points, light settings) to 30 s (12 atoms, 288 k-points, spin-polarised, light settings) on 4 vCPUs (AMD EPYC), summing to 2.0 min.", "r²SCAN single point (12 atoms, 850 k-points, spin-polarised): 13 s on 16 vCPUs (AMD EPYC).", "r²SCAN relaxation, 2 runs (spin-polarised): 18 s (6 atoms, 768 k-points, 6 steps) and 5.7 min (12 atoms, 850 k-points, 5 steps) on 4 vCPUs.", "r²SCAN single point, 4 runs (12 atoms, spin-polarised, light settings): from 19 s (294 k-points) to 73 s (288 k-points) on 4 vCPUs (AMD EPYC), summing to 3.2 min.", "r²SCAN single point with band energies (12 atoms, 850 k-points, bands at 302 k-points, spin-polarised): 4 s on one H100 GPU.", "Together these used 48 vCPU-minutes and 4 s of an H100."]}}